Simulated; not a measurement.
{"formula": "Ca2SiSe4", "space_group": "Pnma", "property": "point defect", "of": {"defect": "Se vacancy", "site": ["Se", "8d", 0.1702, 0.5399, 0.2606]}, "method": {"name": "r²SCAN+rVV10 supercell at one k-point, searched from several starting structures in PBEsol, corrected for its size, and set against HSE06's band edges", "program": "VASP 6.6.1, with our DFT code for the band edges and the permittivity, and pydefect 0.10.1 for the correction", "known_error": "Seven anion vacancies' levels were 0.6 eV from measured ones on average; formation energies were 0.5 eV off for Schottky and Frenkel pairs, nearly all in halides, and a like calculation of neutral oxygen vacancies was 0.8 eV off."}, "notes": ["The remaining notes are on the crystal's structure and ground state.", "The gap in r²SCAN+rVV10 is typically 20 to 30% too narrow, by our tests."], "caution": "Some of these results are doubtful; see the notes after them.", "values": {"host_band_gap_eV": 3.46, "stable_charges": [2, 1, 0], "further_charges_may_be_stable": true, "transition_levels": [{"charges": "+2/+1", "above_valence_band_eV": 1.02, "below_conduction_band_eV": 2.43}, {"charges": "+1/0", "above_valence_band_eV": 1.3, "below_conduction_band_eV": 2.16}], "formation_energy_with_fermi_level_at_valence_band_top_eV": {"+2": -0.01, "+1": 1.01, "0": 2.31}, "formation_energy_with_fermi_level_in_mid_gap_eV": 2.31, "growth_for_these_energies": {"favours_the_defect": "most", "chemical_potentials_from_elements_at_0_K_eV": {"Se": -0.76}, "in_equilibrium_with": ["the phases into which the crystal would decompose, in its place", "elemental Si", "solid SiSe₂ (structure by analogy)"]}, "opposite_growth": {"chemical_potentials_from_elements_at_0_K_eV": {"Se": 0.0}, "in_equilibrium_with": ["the phases into which the crystal would decompose, in its place", "elemental Se"], "adds_to_formation_energy_eV": 0.76}, "unpaired_electrons": {"+2": 0, "+1": 1, "0": 0}, "capture_of_a_carrier": {"charge_before": 1, "captures": "electron", "zero_phonon_line_eV": 2.16, "relaxation_energy_eV": 0.95, "mean_phonon_energy_meV": 31, "huang_rhys_factor": 31.1, "classical_barrier_to_nonradiative_capture_eV": 0.38, "emission_peak_if_radiative_eV": 1.2, "emission_width_at_300_K_eV": 0.55}}, "structure": {"cell": {"a": 14.038, "b": 8.527, "c": 6.521}, "sites": [["Ca", "4a", 0, 0, 0], ["Ca", "4c", 0.2275, 0.25, 0.4767], ["Si", "4c", 0.4074, 0.25, 0.9005], ["Se", "4c", 0.0586, 0.25, 0.7297], ["Se", "4c", 0.4085, 0.25, 0.2464], ["Se", "8d", 0.1702, 0.5399, 0.2606]], "relaxed_in": "r²SCAN+rVV10", "starting_structure": "a calculated one from the Materials Project"}, "ground_state": {"method": "r²SCAN+rVV10", "program": "our DFT code", "energy_above_hull_meV_per_atom": 8, "magnetic_order": "none"}, "notes_on_the_results": {"notes": ["Charges from +2 to 0 were calculated, in a supercell of 56 atoms whose images lie 10.7 Å apart. There, at one mean-value k-point, away from Γ, VASP relaxed seven defect structures with PBEsol, and then, with r²SCAN+rVV10, the best at each charge that the defect held. A relaxation stops, often at its first step in the second functional, once it is predicted to gain under 4 meV more in the first or 8 meV in the second, and that gain is counted. One that runs out of steps may have up to 50 meV left. The size correction (after Kumagai and Oba) uses a static permittivity of 7.8 to 8.6 by axis. Of three sites it is on the one that is lowest at a charge of +2, by 0.11 and 0.22 eV in PBEsol. Its other charges were started only there, and on another site its levels may differ.", "Aligned by the mean electrostatic potential, HSE06's valence-band top lies 0.34 eV below r²SCAN+rVV10's, and its conduction-band bottom 0.28 eV above r²SCAN+rVV10's, whose gap is 2.84 eV with the supercell's settings. Unless it is said below, a deep level stays put while those edges move, so its depth changes by that edge's shift.", "At a charge of +2, its nearest Si (at first 2.29 Å away) moves about 0.65 Å outwards. At a charge of +1, with one unpaired electron and 62% of the atoms' spin on one Si and one Se, its nearest Si (at first 2.29 Å away) moves about 0.05 Å outwards. At a charge of 0, its nearest Si (at first 2.29 Å away) moves about 0.35 Å inwards.", "These energies put the crystal 8 meV per atom above its competing phases of other formulas, which is within the functional's error, so it is taken as level with them, which narrows the chemical potentials' range or fixes them.", "At a charge of +1 the defect can capture an electron from the conduction-band bottom, which frees 2.16 eV. The atoms then move, by 4.3 amu^½ Å in mass-weighted distance, and give 0.95 eV to phonons, so the emission peaks at 1.20 eV. Of that relaxation, 0.14 eV is the correction for the cell's size, mostly for the ions' polarisation beyond it. The motion and its forces are only those within the cell. By the forces that set off that motion, the phonons' mean energy is 31 meV, and so the Huang–Rhys factor is 31. That makes the band 0.40 eV wide at half its height in the cold, and 0.55 eV at 300 K. The two states' parabolas cross 0.38 eV up, which is the classical barrier to capture without light. Any error in HSE06's gap passes into these energies. Stiff modes rule the phonons' mean energy, so the Huang–Rhys factor is a lower bound. In our tests in GaN, this method's emission peaks were 0.15 to 0.9 eV too low.", "No run was made at a negative charge, since the search stops where PBEsol shows no level of the defect's own for more electrons, so such a state isn't ruled out.", "With the Fermi level at the conduction-band bottom, Si on Se's site and a distant vacancy of Si together cost 0.5 eV less, so there this vacancy may turn into such a pair.", "With the Fermi level less than 0.01 eV above the valence-band top its energy is below zero, so it would form until it had pushed the Fermi level back.", "HSE06 often makes so wide a gap too narrow, by a few tenths of an eV or, in the widest, by over 2 eV, so levels may lie further from one edge or both than is given, and one just inside the true gap may be missed. The edges' error also passes into the formation energies of charged states, and of those with a shallow or localised carrier.", "The remaining notes are on the crystal's structure and ground state.", "Learned potentials relaxed some other structures of this formula and put them higher, and DFT didn't calculate them, so one may still be lower."]}, "run_times": {"this_property": ["Our DFT code, r²SCAN single point (28 atoms, 12 k-points): 21 s on 4 vCPUs (AMD EPYC).", "Our DFT code, r²SCAN single point (28 atoms, 48 k-points): 18 s on 16 vCPUs (AMD EPYC).", "Our DFT code, r²SCAN single point with band energies, 3 runs (28 atoms, 12 k-points): from 12 s (bands at 12 k-points) to 42 s (bands at 80 k-points) on 16 vCPUs (AMD EPYC), summing to 78 s.", "Our DFT code, HSE06 single point with band energies (28 atoms, 18 k-points, bands at 3 k-points): 4.7 min on 32 vCPUs (AMD EPYC).", "Our DFT code, r²SCAN single point with band energies (28 atoms, 30 k-points, bands at 4 k-points): 15 s on 16 vCPUs (AMD EPYC).", "Our DFT code, r²SCAN DFPT Γ-point phonons, permittivity and Born charges with their ground state (28 atoms, 24 k-points, further k-points of its own for the field's response): 3.1 min on 16 vCPUs (AMD EPYC).", "pydefect, finite-size charge corrections, 9 runs: 2 to 3 s each on 4 vCPUs (AMD EPYC), summing to 25 s.", "Its runs, timed or not, include those on the perfect crystal, and any on an element, but not those behind its hull of competing phases."]}}